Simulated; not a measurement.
{"formula": "V6MnRu", "space_group": "Amm2", "property": "orbital make-up of the electronic states", "method": {"name": "r²SCAN, with Löwdin's projections of the states", "program": "our DFT code", "known_error": "In our tests on 61 crystals, our DFT code and VASP agreed within 0.05 eV on a centre and 1 point on a share nine times in ten, but another choice of orbitals often changes a share by 10 to 60% of itself, and typically moves a centre by 0.1 eV, or by 0.3 for an early metal's d and 0.7 for a metal's p."}, "notes": ["Our DFT code projects the states on free atoms' orbitals, made orthogonal by Löwdin's method, and our own script averages over energy, so counts and shares are approximate.", "A shell's centre is the mean energy of the middle 80% of its filled states, over all its element's atoms, and its marks are the means around their 10% and 90% points. Its count includes its share of the bonds, so a formally empty shell has one too.", "Energies are from the Fermi level, and states are counted down to −12 eV, or −17 for V 3d. A shell may have gaps between its marks, so its centre is a mean and needn't be a level. Weight in a distant band can pull a mark far out, and the centre too.", "Densities of states are of both spins, and are converged to about 5%, except beside narrow peaks and in dips. Those at the Fermi level are averaged over about 0.1 eV, so beside a steep edge they take in its tail.", "The rest of the states lies in shells that aren't named, such as most elements' outer s, or in no orbital, as between the atoms. Most metals' empty p shells aren't projected on, so their neighbours' counts and shares take in part of that weight.", "The remaining notes are on the crystal's structure and ground state.", "r²SCAN can give a metal moments that are too large, or that the real one lacks, and can choose the wrong order."], "values": {"filled_shells": {"V 3d": {"electrons_per_atom": 4.0, "centre_eV": -1.61, "lower_mark_eV": -3.6, "upper_mark_eV": -0.3}, "Mn 3d": {"electrons_per_atom": 5.9, "centre_eV": -1.88, "lower_mark_eV": -3.4, "upper_mark_eV": -0.6}, "Ru 4d": {"electrons_per_atom": 7.3, "centre_eV": -3.28, "lower_mark_eV": -4.3, "upper_mark_eV": -1.6}}, "states_at_the_fermi_level_per_eV_per_atom": 0.78, "mean_states_per_eV_per_atom_in_ranges_from_the_fermi_level": {"−1.5 to 0 eV": 1.41, "−0.3 to 0 eV": 1.19, "0 to 0.3 eV": 0.55, "0 to 1.5 eV": 0.87}, "shares_at_the_fermi_level_percent": {"V 3d": 73, "Mn 3d": 9, "Ru 4d": 4, "the rest": 15}, "states_at_the_fermi_level_per_eV_per_atom_of_its_element": {"V 3d": 0.75, "Mn 3d": 0.54, "Ru 4d": 0.24}}, "structure": {"cell": {"a": 4.175, "b": 5.937, "c": 8.308}, "sites": [["V", "2a", 0, 0, 0], ["V", "2b", 0.5, 0, 0.244], ["V", "4d", 0, 0.2474, 0.2461], ["V", "4e", 0.5, 0.2476, 0.4959], ["Mn", "2a", 0, 0, 0.4933], ["Ru", "2b", 0.5, 0, 0.7456]], "relaxed_in": "r²SCAN", "starting_structure": "a calculated one from the Alexandria database"}, "ground_state": {"method": "r²SCAN", "program": "our DFT code", "energy_above_hull_meV_per_atom": 41, "magnetic_order": "ferrimagnetic"}, "notes_on_the_results": {"notes": ["Within 1.5 eV of the Fermi level the density of states, per eV and atom and averaged over about 0.1 eV, is highest (1.63) at −0.75 eV. Within 1.5 eV of the Fermi level it is lowest (0.47) at +0.25 eV."]}, "run_times": {"this_property": ["Our DFT code, r²SCAN single point with density of states (8 atoms, 576 k-points, 3,136-point k-mesh for the density of states, spin-polarised): 2.0 min on 16 vCPUs (AMD EPYC)."]}}